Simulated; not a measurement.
{"material": "amorphous La₀.₆Zr₀.₄O₁.₇ on AlGaAs₂", "family": "amorphous insulators on silicon, germanium and other cubic channels", "design": {"channel": "AlGaAs2", "host": "La", "guest": "Zr", "share": 0.4, "nitrogen": 0}, "what": "one cell of amorphous La₀.₆Zr₀.₄O₁.₇", "formula": "La22Zr15O63", "method": "Quenched from the melt with the learned potential PET-MAD, which also gave the vibrations, and relaxed with its cell in r²SCAN (our DFT code). The gap with vibrations is from one snapshot, so its difference from the gap at rest is noisy. A gap is at Γ. It passes over one filled level for every 20 anions, and up to as many empty ones that are spread over fewer than ten atoms. The optical permittivity is from r²SCAN in VASP.", "check_against_measurements": {"summary": "This method failed its check, against internal photoemission from one group on 12 channels and photoemission from seven groups on silicon. Between channels, a change in the insulator's conduction edge over the channel's valence edge was 0.68 eV off (root mean square), where 0.5 was allowed and predicting no change gives 0.70. A change of insulator was 0.69 eV off for electrons, against 0.64, and 0.87 for holes, against 0.92. Without silica, both were about twice as far off as predicting no change. Against internal photoemission, the conduction edges of insulators other than silica lay 0.5 eV too low on silicon, on average, and 0.5 eV too high on germanium. Barriers for holes were 0.7 eV too high on average, and Al₂O₃'s and HfO₂'s on silicon 0.9 to 2.3 eV too high. Nine of the alloy channels weren't compared, SiGe among them. The channel's gap, which the barrier for electrons subtracts, is unchecked, as are the density, the permittivity and the bonds.", "properties": {}}, "caveats": ["By our own rule, a cell is partly crystallised if its cations' strongest Bragg peak is over half a perfect crystal's. Glassy ones have 0.15 to 0.4 of it, and some lie between.", "The hybrid's gaps of these glasses can miss those of real films by about 2 eV either way. Silica's is 9.9 eV against a measured 8.9 (Afanas'ev and Stesmans, 2000)."], "quench_ps": 13.8, "partly_crystallised": false, "density_g_cm3": 5.748, "optical_permittivity_zz": 4.3, "gap_ev": {"r2scan": 4.067, "hse06": 5.079, "dielectric_dependent_pbe0": 5.671, "dielectric_dependent_pbe0_with_vibrations": 5.541}, "cations": {"La": {"anions_around": 6.773, "median_bond_angstrom": 2.468}, "Zr": {"anions_around": 6.067, "median_bond_angstrom": 2.105}}, "largest_force_left_ev_angstrom": 0.062, "structure_from_learned_potential": {"lattice_angstrom": [[11.632, 0.0, 0.0], [0.0, 11.632, 0.0], [0.0, 0.0, 11.632]], "sites_fractional": [["La", 0.744, 0.4004, 0.1289], ["La", 0.7385, 0.9549, 0.3642], ["La", 0.1216, 0.9663, 0.3315], ["Zr", 0.2673, 0.8583, 0.104], ["Zr", 0.5631, 0.2912, 0.8678], ["O", 0.251, 0.0282, 0.4793], ["O", 0.5627, 0.3257, 0.1392], ["La", 0.2421, 0.8828, 0.6241], ["O", 0.8134, 0.5392, 0.8012], ["O", 0.1344, 0.1982, 0.3378], ["O", 0.3122, 0.8917, 0.2764], ["O", 0.7996, 0.4956, 0.4879], ["O", 0.2787, 0.6772, 0.1591], ["La", 0.1081, 0.0098, 0.9096], ["O", 0.7418, 0.9627, 0.9827], ["O", 0.5806, 0.1414, 0.9758], ["O", 0.6324, 0.2022, 0.329], ["O", 0.561, 0.0942, 0.5438], ["Zr", 0.1126, 0.6327, 0.183], ["O", 0.2519, 0.7476, 0.4878], ["Zr", 0.7396, 0.3448, 0.4297], ["O", 0.6523, 0.946, 0.7438], ["La", 0.2984, 0.1899, 0.0703], ["O", 0.9486, 0.0865, 0.0177], ["La", 0.6823, 0.6339, 0.3468], ["O", 0.9182, 0.0115, 0.2663], ["Zr", 0.7968, 0.8766, 0.8261], ["La", 0.4698, 0.9952, 0.8579], ["O", 0.4344, 0.1599, 0.218], ["O", 0.0316, 0.1355, 0.5689], ["O", 0.4152, 0.8475, 0.7256], ["O", 0.1476, 0.3648, 0.5398], ["O", 0.5227, 0.8612, 0.4231], ["O", 0.8546, 0.0482, 0.7776], ["O", 0.0598, 0.4538, 0.8225], ["Zr", 0.5996, 0.1441, 0.1543], ["La", 0.3363, 0.6885, 0.8474], ["O", 0.5389, 0.6368, 0.4835], ["O", 0.1346, 0.4535, 0.1591], ["O", 0.5404, 0.1574, 0.7476], ["La", 0.9288, 0.7041, 0.5024], ["O", 0.2737, 0.5197, 0.9391], ["O", 0.1812, 0.0157, 0.1167], ["O", 0.8518, 0.3246, 0.299], ["O", 0.0814, 0.8077, 0.1946], ["La", 0.909, 0.8771, 0.1099], ["La", 0.3845, 0.7065, 0.3511], ["Zr", 0.4935, 0.3217, 0.3172], ["O", 0.3623, 0.3946, 0.2296], ["O", 0.5482, 0.3638, 0.4975], ["La", 0.898, 0.414, 0.6859], ["O", 0.5382, 0.6507, 0.2067], ["O", 0.604, 0.982, 0.2125], ["La", 0.4324, 0.0294, 0.3733], ["O", 0.1574, 0.2838, 0.9705], ["O", 0.3018, 0.2076, 0.6558], ["O", 0.7512, 0.7801, 0.4711], ["O", 0.0206, 0.8859, 0.4945], ["O", 0.7652, 0.1961, 0.1094], ["Zr", 0.4755, 0.5097, 0.5853], ["Zr", 0.1834, 0.1933, 0.5195], ["Zr", 0.4646, 0.2308, 0.5953], ["O", 0.374, 0.237, 0.4351], ["O", 0.1743, 0.7122, 0.7237], ["O", 0.8836, 0.8137, 0.6879], ["O", 0.3016, 0.0798, 0.9057], ["La", 0.1987, 0.4017, 0.3406], ["Zr", 0.7948, 0.1233, 0.9496], ["La", 0.2661, 0.3666, 0.8025], ["Zr", 0.6545, 0.5902, 0.8502], ["O", 0.6398, 0.4395, 0.3107], ["O", 0.9489, 0.8536, 0.9161], ["O", 0.3382, 0.5362, 0.6934], ["O", 0.0922, 0.5935, 0.3512], ["O", 0.198, 0.8212, 0.9495], ["O", 0.923, 0.3523, 0.0491], ["O", 0.4917, 0.3684, 0.7172], ["O", 0.0926, 0.9632, 0.7235], ["O", 0.0164, 0.6074, 0.0343], ["La", 0.5839, 0.807, 0.6015], ["La", 0.0091, 0.6751, 0.8274], ["La", 0.6002, 0.7979, 0.0847], ["Zr", 0.9565, 0.9887, 0.6197], ["O", 0.5691, 0.6176, 0.7059], ["O", 0.763, 0.2626, 0.5855], ["O", 0.4239, 0.8821, 0.0313], ["O", 0.3498, 0.5123, 0.4572], ["O", 0.513, 0.6465, 0.953], ["O", 0.6299, 0.4401, 0.9422], ["La", 0.1844, 0.5763, 0.571], ["La", 0.966, 0.1992, 0.1958], ["O", 0.7646, 0.7868, 0.2182], ["La", 0.4295, 0.4978, 0.0685], ["O", 0.7377, 0.2369, 0.8265], ["Zr", 0.7054, 0.1153, 0.6689], ["Zr", 0.0636, 0.4304, 0.9973], ["O", 0.4082, 0.3179, 0.9427], ["O", 0.7216, 0.7399, 0.9093], ["O", 0.7942, 0.0214, 0.5504], ["O", 0.987, 0.5822, 0.6348]]}, "structure_after_r2scan": {"lattice_angstrom": [[11.718, -0.416, 0.174], [-0.416, 11.56, -0.02], [0.174, -0.02, 11.603]], "sites_fractional": [["La", 0.7569, 0.4061, 0.1128], ["La", 0.7451, 0.0174, 0.3884], ["La", 0.1181, 0.9588, 0.3328], ["Zr", 0.2564, 0.8532, 0.0994], ["Zr", 0.5626, 0.2941, 0.8668], ["O", 0.2484, 0.0149, 0.471], ["O", 0.5805, 0.3179, 0.1262], ["La", 0.2482, 0.8684, 0.6217], ["O", 0.8179, 0.5785, 0.8327], ["O", 0.1333, 0.1825, 0.3493], ["O", 0.3039, 0.8796, 0.2706], ["O", 0.7935, 0.5437, 0.4561], ["O", 0.2668, 0.6668, 0.1382], ["La", 0.1125, 0.0212, 0.9076], ["O", 0.7285, 0.0079, 0.9862], ["O", 0.5352, 0.1472, 0.9784], ["O", 0.6393, 0.196, 0.3176], ["O", 0.5973, 0.0978, 0.5367], ["Zr", 0.1052, 0.6146, 0.176], ["O", 0.2076, 0.7297, 0.497], ["Zr", 0.7501, 0.3791, 0.4284], ["O", 0.6598, 0.9669, 0.7381], ["La", 0.3234, 0.1831, 0.0601], ["O", 0.9655, 0.0929, 0.0348], ["La", 0.667, 0.6507, 0.3331], ["O", 0.9182, 0.0234, 0.2773], ["Zr", 0.7838, 0.905, 0.8433], ["La", 0.473, 0.9935, 0.8496], ["O", 0.4484, 0.1436, 0.207], ["O", 0.0852, 0.1239, 0.6341], ["O", 0.4116, 0.8336, 0.7372], ["O", 0.1733, 0.3468, 0.541], ["O", 0.4345, 0.8587, 0.4841], ["O", 0.8768, 0.0683, 0.7915], ["O", 0.079, 0.4308, 0.7961], ["Zr", 0.612, 0.1279, 0.135], ["La", 0.3214, 0.6828, 0.8614], ["O", 0.5257, 0.6489, 0.479], ["O", 0.1002, 0.4055, 0.1587], ["O", 0.5507, 0.164, 0.7412], ["La", 0.8947, 0.7159, 0.5325], ["O", 0.2535, 0.4966, 0.9506], ["O", 0.1853, 0.0094, 0.1139], ["O", 0.8621, 0.3381, 0.3044], ["O", 0.0642, 0.7834, 0.2003], ["La", 0.9019, 0.8806, 0.1269], ["La", 0.351, 0.6959, 0.3631], ["Zr", 0.513, 0.3096, 0.3015], ["O", 0.3713, 0.3692, 0.2234], ["O", 0.5584, 0.3753, 0.4832], ["La", 0.8856, 0.4173, 0.7483], ["O", 0.5078, 0.6561, 0.2104], ["O", 0.6097, 0.9729, 0.2214], ["La", 0.4322, 0.0174, 0.3676], ["O", 0.1624, 0.2577, 0.9555], ["O", 0.331, 0.1931, 0.6486], ["O", 0.7286, 0.8188, 0.4529], ["O", 0.0072, 0.8942, 0.4987], ["O", 0.7746, 0.2066, 0.1093], ["Zr", 0.4716, 0.5121, 0.5817], ["Zr", 0.2073, 0.1801, 0.5243], ["Zr", 0.4921, 0.231, 0.5852], ["O", 0.3973, 0.2185, 0.4299], ["O", 0.1791, 0.697, 0.7366], ["O", 0.8597, 0.8325, 0.6978], ["O", 0.3052, 0.0743, 0.8896], ["La", 0.2103, 0.3899, 0.3405], ["Zr", 0.8415, 0.1606, 0.9494], ["La", 0.2756, 0.3429, 0.7863], ["Zr", 0.6492, 0.6044, 0.8486], ["O", 0.6537, 0.4455, 0.2917], ["O", 0.925, 0.8639, 0.9332], ["O", 0.3413, 0.5309, 0.6993], ["O", 0.1329, 0.5677, 0.3367], ["O", 0.1727, 0.8113, 0.9541], ["O", 0.916, 0.3333, 0.968], ["O", 0.498, 0.3689, 0.7077], ["O", 0.0816, 0.9121, 0.7414], ["O", 0.0222, 0.5775, 0.0236], ["La", 0.5748, 0.8117, 0.6028], ["La", 0.0084, 0.7078, 0.8389], ["La", 0.5816, 0.8003, 0.0858], ["Zr", 0.9692, 0.9889, 0.6382], ["O", 0.588, 0.6169, 0.693], ["O", 0.767, 0.2983, 0.5882], ["O", 0.4094, 0.8732, 0.017], ["O", 0.3439, 0.5072, 0.4631], ["O", 0.5031, 0.6361, 0.9498], ["O", 0.6392, 0.4449, 0.9309], ["La", 0.1648, 0.5529, 0.5938], ["La", 0.9813, 0.2126, 0.2083], ["O", 0.7545, 0.7492, 0.1712], ["La", 0.4208, 0.4984, 0.0724], ["O", 0.7412, 0.2446, 0.8259], ["Zr", 0.7217, 0.1337, 0.6748], ["Zr", 0.0876, 0.4145, 0.9769], ["O", 0.4101, 0.3312, 0.9351], ["O", 0.6825, 0.7713, 0.9018], ["O", 0.8316, 0.0621, 0.5611], ["O", 0.9704, 0.585, 0.6445]]}, "run_times": ["r²SCAN and HSE06 on the channel's crystal in our DFT code (8 atoms): 41 s on 16 vCPUs (AMD EPYC).", "melt, quench and vibrations of the glass with PET-MAD, 6 runs (100 atoms): 2,197 to 2,716 s each on 4 vCPUs (AMD EPYC).", "r²SCAN relaxation of the glass in our DFT code, 6 runs (100 atoms): 167 to 1,066 s each on 16 vCPUs (AMD EPYC, Intel Xeon).", "levels of the glass in our DFT code, once with HSE06 and twice with dielectric-dependent PBE0, 6 runs (100 atoms): 274 to 711 s each on 16 vCPUs (AMD EPYC, Intel Xeon).", "melt and quench of the insulator on the channel with PET-MAD, 10 runs (216 atoms): 861 to 2,227 s each on 16 vCPUs (AMD EPYC, Intel Xeon).", "r²SCAN relaxation of the stack in our DFT code, 10 runs (216 atoms): 243 to 708 s each on 16 vCPUs (Intel Xeon)."]}